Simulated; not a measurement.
{"formula": "AgMgScF6", "space_group": "P-31c", "property": "relaxed structure and formation energy", "method": {"name": "r²SCAN", "program": "dft", "known_error": "On oxides and halides in our tests, it missed measured formation enthalpies by 0.07 eV per atom and volumes by 1% on average. Its competing phases and elements may have used any of our builds. Put on one zero, their energies agreed within 0.13 meV per atom in nine of ten, but about one magnetic run in fifty ended in another state."}, "notes": ["A learned potential took the relaxation's first steps, and DFT finished it. No distortion of lower symmetry was looked for, except any that an order of spins or orbitals brings, so the crystal may be unstable against one.", "The hull is built from a list of measured and predicted phases of these elements, in the same method. Most of those were relaxed by a learned potential and then loosely by DFT, which in a few left the potential's cell as it was.", "In our tests the cohesive energies of 22 transition metals missed by 0.4 eV per atom on average, and a compound carries its elements' errors in proportion.", "Our list of phases has no other structure of this formula, so none was compared.", "r²SCAN puts Cu's and Ag's filled d levels too high, so such a compound's gap is typically 1 to 2 eV too narrow, and can close."], "structure": {"cell": {"a": 5.403, "c": 9.994}, "sites": [["Ag", "2b", 0, 0, 0], ["Mg", "2c", "1/3", "2/3", 0.25], ["Sc", "2d", "2/3", "1/3", 0.25], ["F", "12i", 0.0044, 0.3758, 0.1436]], "relaxed_in": "r²SCAN", "before_relaxation": {"source": "a calculated one from the Alexandria database", "space_group": "P-31c", "cell": {"a": 5.48, "c": 10.247}, "sites": [["Ag", "2b", 0, 0, 0], ["Mg", "2c", "1/3", "2/3", 0.25], ["Sc", "2d", "2/3", "1/3", 0.25], ["F", "12i", 0.003, 0.3755, 0.1452]]}}, "values": {"formation_energy_eV_per_atom": -3.382, "energy_above_hull_meV_per_atom": 52, "cohesive_energy_eV_per_atom": 4.92, "band_gap_eV": 3.66, "gap_is_direct": false, "least_direct_gap_eV": 3.68, "density_g_per_cm3": 3.83, "volume_Å3_per_atom": 14.04, "magnetic_order": "none", "dimensions_of_bonding": 3, "is_polar": false, "nearest_neighbours_Å": {"Mg–F": 1.99, "Sc–F": 2.02, "Ag–F": 2.48}, "neighbours": {"Ag": "6 F at 2.48 Å [AgF₆ octahedron]", "Mg": "6 F at 1.99 Å [MgF₆ octahedron, angles 79 to 94°]", "Sc": "6 F at 2.02 Å [ScF₆ octahedron, angles 77 to 95°]", "F": "1 Mg at 1.99 Å, 1 Sc at 2.02 Å and 1 Ag at 2.48 Å"}, "shortest_distances_of_other_pairs_Å": {"Mg–Sc": 3.12, "Ag–Mg": 4.0, "Ag–Sc": 4.0}, "lowest_mixture_of_other_formulas": [{"formula": "AgMgF3", "space_group": "R-3c", "share_of_atoms": 0.556, "formation_energy_eV_per_atom": -2.775, "structure_is_from": "the Materials Project"}, {"formula": "ScF3", "space_group": "Pm-3m", "share_of_atoms": 0.444, "formation_energy_eV_per_atom": -4.256, "structure_is_from": "the Materials Project"}], "energy_above_that_mixture_meV_per_atom": 52}, "notes_on_the_results": {"notes": ["Through its 6 F, Ag shares corners with 6 Mg and 6 Sc. Through its 6 F, Mg shares edges with 3 Sc, and corners with 6 Ag. Through its 6 F, Sc shares edges with 3 Mg, and corners with 6 Ag.", "The formation energy is relative to fcc Ag, hcp Mg, hcp Sc (ferromagnetic in r²SCAN, unlike the real metal; the moments lower that metal by about 40 meV per Sc atom) and F₂ molecules.", "No moments survive from a start with parallel spins.", "The band gap is indirect, from M to Γ. The least direct gap lies at Γ."]}, "run_times": {"relaxation_and_ground_state": ["The learned potential PET-MAD, first guess at the structure, which DFT may not use (18 atoms): 16 s on 4 vCPUs (AMD EPYC).", "r²SCAN single point (18 atoms, 48 k-points, spin-polarised): 14 s on 4 vCPUs (AMD EPYC).", "r²SCAN relaxation (18 atoms, 48 k-points, 7 steps): 16 s on 4 vCPUs (AMD EPYC).", "r²SCAN relaxation (18 atoms, 196 k-points, 2 steps): 9 s on 16 vCPUs (AMD EPYC).", "r²SCAN single point with band energies (18 atoms, 48 k-points, bands at 52 k-points): 8 s on 16 vCPUs (AMD EPYC).", "r²SCAN single point with band energies (18 atoms, 48 k-points, bands at 9 k-points): 10 s on 4 vCPUs (AMD EPYC).", "Together these used 8.3 vCPU-minutes."]}}